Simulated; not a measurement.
{"formula": "CeOs2B2", "space_group": "Fddd", "property": "orbital make-up of the electronic states", "method": {"name": "r²SCAN, with Löwdin's projections of the states", "program": "our DFT code", "known_error": "In our tests on 61 crystals, our DFT code and VASP agreed within 0.05 eV on a centre and 1 point on a share nine times in ten, but another choice of orbitals often changes a share by 10 to 60% of itself, and typically moves a centre by 0.1 eV, or by 0.3 for an early metal's d and 0.7 for a metal's p."}, "notes": ["Our DFT code projects the states on free atoms' orbitals, made orthogonal by Löwdin's method, and our own script averages over energy, so counts and shares are approximate.", "A shell's centre is the mean energy of the middle 80% of its filled states, over all its element's atoms, and its marks are the means around their 10% and 90% points. Its count includes its share of the bonds, so a formally empty shell has one too.", "Energies are from the Fermi level, and states are counted down to −12 eV, or −17 for Ce 5d and B 2p. A shell may have gaps between its marks, so its centre is a mean and needn't be a level. Weight in a distant band can pull a mark far out, and the centre too.", "Densities of states are of both spins, and are converged to about 5%, except beside narrow peaks and in dips. Those at the Fermi level are averaged over about 0.1 eV, so beside a steep edge they take in its tail.", "The rest of the states lies in shells that aren't named, such as most elements' outer s, or in no orbital, as between the atoms. Most metals' empty p shells aren't projected on, so their neighbours' counts and shares take in part of that weight.", "The d shell of Ce is wide enough to take in part of the neighbours' states, so its weight in the filled states and at the Fermi level can be too high.", "These states are calculated without spin–orbit coupling, which would split Ce 4f and Os 5d.", "The remaining notes are on the crystal's structure and ground state.", "r²SCAN leaves the 4f electron of trivalent Ce at the Fermi level, which can make an insulator a metal. A partly filled 4f shell has several states in r²SCAN, and a calculation can end in one that is up to 0.1 eV per atom above the lowest.", "r²SCAN can give a metal moments that are too large, or that the real one lacks, and can choose the wrong order."], "caution": "The crystal's structure or ground state is in some doubt; see the notes after the results.", "values": {"filled_shells": {"Ce 5d": {"electrons_per_atom": 2.1, "centre_eV": -2.97, "lower_mark_eV": -7.4, "upper_mark_eV": -0.7}, "Ce 4f": {"electrons_per_atom": 1.1, "centre_eV": -0.69, "lower_mark_eV": -2.7, "upper_mark_eV": 0.0}, "Os 5d": {"electrons_per_atom": 6.9, "centre_eV": -3.13, "lower_mark_eV": -6.5, "upper_mark_eV": -0.9}, "B 2p": {"electrons_per_atom": 2.4, "centre_eV": -3.79, "lower_mark_eV": -6.0, "upper_mark_eV": -1.6}}, "states_at_the_fermi_level_per_eV_per_atom": 0.89, "mean_states_per_eV_per_atom_in_ranges_from_the_fermi_level": {"−1.5 to 0 eV": 0.67, "−0.3 to 0 eV": 0.58, "0 to 0.3 eV": 0.72, "0 to 1.5 eV": 1.93}, "shares_at_the_fermi_level_percent": {"Ce 4f": 68, "Os 5d": 16, "Ce 5d": 8, "B 2p": 5, "the rest": 3}, "states_at_the_fermi_level_per_eV_per_atom_of_its_element": {"Ce 5d": 0.37, "Ce 4f": 3.04, "Os 5d": 0.36, "B 2p": 0.11}}, "structure": {"origin_choice": 2, "cell": {"a": 6.608, "b": 9.008, "c": 10.028}, "sites": [["Ce", "8a", 0.125, 0.125, 0.125], ["Os", "16g", 0.125, 0.125, 0.4872], ["B", "16f", 0.125, 0.4405, 0.125]], "relaxed_in": "r²SCAN", "starting_structure": "a calculated one from the Materials Project"}, "ground_state": {"method": "r²SCAN", "program": "our DFT code", "energy_above_hull_meV_per_atom": 0, "magnetic_order": "ferromagnetic", "kind_of_order_is_decided_in_this_method": false}, "notes_on_the_results": {"notes": ["Within 1.5 eV of the Fermi level the density of states, per eV and atom and averaged over about 0.1 eV, is highest (3.38) at +0.90 eV. It stays above half of that from +0.48 to +1.33 eV. Within 1.5 eV of the Fermi level it is lowest (0.35) at −0.35 eV.", "The remaining notes are on the crystal's structure and ground state.", "The magnetic order is undecided, since the lowest states are too close to rank with confidence."]}, "run_times": {"this_property": ["Our DFT code, r²SCAN single point with density of states (10 atoms, 8×8×8 k-mesh, 14×14×14 k-mesh for the density of states, spin-polarised): 2.7 min on 16 vCPUs (AMD EPYC)."]}}